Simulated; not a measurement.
{"formula": "SrCo2Si", "space_group": "R-3m", "property": "orbital make-up of the electronic states", "method": {"name": "r²SCAN, with Löwdin's projections of the states", "program": "our DFT code", "known_error": "In our tests on 61 crystals, our DFT code and VASP agreed within 0.05 eV on a centre and 1 point on a share nine times in ten, but another choice of orbitals often changes a share by 10 to 60% of itself, and typically moves a centre by 0.1 eV, or by 0.3 for an early metal's d and 0.7 for a metal's p."}, "notes": ["Our DFT code projects the states on free atoms' orbitals, made orthogonal by Löwdin's method, and our own script averages over energy, so counts and shares are approximate.", "A shell's centre is the mean energy of the middle 80% of its filled states, over all its element's atoms, and its marks are the means around their 10% and 90% points. Its count includes its share of the bonds, so a formally empty shell has one too.", "Energies are from the Fermi level, and states are counted down to −12 eV, or −17 for Si 3p. A shell may have gaps between its marks, so its centre is a mean and needn't be a level. Weight in a distant band can pull a mark far out, and the centre too.", "Densities of states are of both spins, and are converged to about 5%, except beside narrow peaks and in dips. Those at the Fermi level are averaged over about 0.1 eV, so beside a steep edge they take in its tail.", "The rest of the states lies in shells that aren't named, such as most elements' outer s, or in no orbital, as between the atoms. Most metals' empty p shells aren't projected on, so their neighbours' counts and shares take in part of that weight.", "The empty d shell of Sr is projected on for the shares, and not for the counts.", "The d shell of Sr is wide enough to take in part of the neighbours' states, so its weight at the Fermi level can be too high.", "The remaining notes are on the crystal's structure and ground state.", "r²SCAN puts the magnetic metals Cr, Fe and Co too low in energy beside many of their compounds, so one that has been made can seem unstable, most of all where that element is among its competing phases.", "r²SCAN can give a metal moments that are too large, or that the real one lacks, and can choose the wrong order."], "caution": "The crystal's structure or ground state is in some doubt; see the notes after the results.", "structure": {"cell": {"a": 4.067, "c": 16.238}, "sites": [["Sr", "3a", 0, 0, 0], ["Co", "6c", 0, 0, 0.1784], ["Si", "3b", 0, 0, 0.5]], "relaxed_in": "r²SCAN", "starting_structure": "a calculated one from the Alexandria database"}, "values": {"filled_shells": {"Co 3d": {"electrons_per_atom": 7.9, "centre_eV": -2.56, "lower_mark_eV": -4.4, "upper_mark_eV": -1.1}, "Si 3p": {"electrons_per_atom": 3.6, "centre_eV": -3.32, "lower_mark_eV": -5.6, "upper_mark_eV": -0.7}}, "states_at_the_fermi_level_per_eV_per_atom": 0.26, "mean_states_per_eV_per_atom_in_ranges_from_the_fermi_level": {"−1.5 to 0 eV": 0.79, "−0.3 to 0 eV": 0.48, "0 to 0.3 eV": 0.2, "0 to 1.5 eV": 0.74}, "shares_at_the_fermi_level_percent": {"Co 3d": 59, "Si 3p": 23, "Sr 4d": 10, "the rest": 8}, "states_at_the_fermi_level_per_eV_per_atom_of_its_element": {"Sr 4d": 0.11, "Co 3d": 0.3, "Si 3p": 0.23}}, "ground_state": {"method": "r²SCAN", "program": "our DFT code", "energy_above_hull_meV_per_atom": 32, "magnetic_order": "antiferromagnetic", "kind_of_order_is_decided_in_this_method": false}, "notes_on_the_results": {"notes": ["Within 1.5 eV of the Fermi level the density of states, per eV and atom and averaged over about 0.1 eV, is highest (1.74) at +0.65 eV. It stays above half of that from +0.53 to +0.88 eV. Within 1.5 eV of the Fermi level it is lowest (0.20) at +0.15 eV.", "The remaining notes are on the crystal's structure and ground state.", "The magnetic order is undecided, since the lowest states are too close to rank with confidence."]}, "run_times": {"this_property": ["Our DFT code, r²SCAN single point with density of states, 2 runs (8 atoms, 10×10×10 k-mesh, 19×19×19 k-mesh for the density of states, spin-polarised): 2.0 to 2.6 min each on 16 vCPUs (Intel Xeon).", "Of these, the runs added for the analysis of the shells (methods run: r²SCAN) used 42 vCPU-minutes.", "Of these, the runs added for the analysis of the Fermi level (methods run: r²SCAN) used 33 vCPU-minutes.", "A calculation may also rest on runs that weren't added for it."]}}